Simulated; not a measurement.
{"formula": "Ba12V4O19", "space_group": "C2/m", "property": "magnetic ground state among collinear orders", "method": {"name": "r²SCAN+U (U = 1 eV on V)", "program": "dft", "known_error": "On oxides and halides with a U in our tests, it told rightly whether a magnet has a net moment or is an antiferromagnet in 158 of 184, missed measured ordered moments by 0.3 μB on average, and gave an order to 10 of 11 that really have none. Its competing phases and elements may have used one too. Put on one zero, their energies agreed within 0.13 meV per atom in nine of ten, but about one magnetic run in fifty ended in another state."}, "notes": ["The moments are spins alone, and a site's is that within a sphere whose radius is about 0.4 of its atom's shortest bond.", "The polarisation is averaged over about 0.1 eV.", "A U can give moments to a compound with one d electron that really has none, as it does the metal SrVO₃, and VO₂, whose ions really pair."], "caution": "Some of these results are doubtful; see the notes after them.", "values": {"magnetic_order": "ferromagnetic", "kind_of_order_is_decided_in_this_method": false, "net_moment_μB_per_formula_unit": 6.0, "magnetisation_T": 0.11, "site_moments_μB": {"V": 0.9}, "spin_polarisation_at_fermi_level_percent": 100, "whole_band_gap_of_the_insulating_spin_eV": 3.19, "list_of_orders": [{"order": "parallel spins", "energy_meV_per_magnetic_atom": 0}, {"order": "spins opposed in none of the V–V pairs at 5.08 Å, none at 5.13 Å and all at 5.20 Å", "energy_meV_per_magnetic_atom": 2.2}, {"order": "spins opposed in all of the V–V pairs at 5.08 Å, none at 5.13 Å and all at 5.20 Å", "energy_meV_per_magnetic_atom": 2.3}, {"order": "spins opposed in all of the V–V pairs at 5.08 Å, all at 5.13 Å and none at 5.20 Å", "energy_meV_per_magnetic_atom": 2.8}]}, "structure": {"cell": {"a": 10.255, "b": 11.913, "c": 10.276, "beta": 90.01}, "sites": [["Ba", "4g", 0, 0.2448, 0], ["Ba", "4h", 0, 0.2386, 0.5], ["Ba", "4i", 0.0743, 0, 0.7534], ["Ba", "4i", 0.2428, 0, 0.4269], ["Ba", "4i", 0.2484, 0, 0.0728], ["Ba", "4i", 0.4283, 0, 0.7607], ["V", "8j", 0.2491, 0.2499, 0.2529], ["O", "2a", 0, 0, 0], ["O", "2b", 0, 0.5, 0], ["O", "2c", 0, 0, 0.5], ["O", "8j", 0.1125, 0.1532, 0.2507], ["O", "8j", 0.1135, 0.3456, 0.7379], ["O", "8j", 0.242, 0.3481, 0.3877], ["O", "8j", 0.2507, 0.3435, 0.1137]], "relaxed_in": "r²SCAN+U (U = 1 eV on V)", "starting_structure": "a calculated one from the Materials Project"}, "ground_state": {"method": "r²SCAN+U", "program": "dft", "energy_above_hull_meV_per_atom": 27}, "notes_on_the_results": {"notes": ["By their coarse meshes of k-points, the list's energies can be several meV off.", "The lowest calculated mixture of competing phases rests on the fitted energy of V, with which that metal's compounds are usually off by 0.1 eV for each of its atoms, and seldom by over 0.3. Alloys and other metal-rich compounds of V are left out in r²SCAN+U, and one of them might lower the mixture.", "The magnetic order is undecided, since the lowest states are too close to rank with confidence. One of them has opposed spins and no net moment, and the values are for another.", "This is the lowest state found from 19 collinear starts. The list's distances and energies, per V, are from rougher runs with fewer k-points, on the structure relaxed from parallel spins. With the full k-points, and relaxed only where that promised a gain, the best other state of short period lies 2.4 meV per V higher. An order that turns over less often, as with two layers up and two down, lies closer to parallel spins, at +2.1 meV per V with the full k-points, but isn't counted as the best other state. The list leaves out further states, from +4.0 up.", "The electrons with a U may settle in several states, and this is the lowest that a search found in this cell.", "The ground state's Fermi level lies about 0.2 eV below a gap of about 0.3 eV, with 3 holes between them for every 35 atoms. It is a half-metal, with its gap in the minority spin.", "The crystal comes out as a metal with its U, which suits insulators: a U favours moments, and an order of charges or orbitals that would open a gap can be missed."]}}